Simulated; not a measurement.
{"formula": "Sc2ZrB6", "space_group": "P6/mmm", "property": "optical response and colour of a metal", "method": {"name": "r²SCAN", "program": "dft", "known_error": "In our tests on 21 metals, its reflectance near 633 nm missed the measured one by 4 percentage points in the median, but by 19 to 28 in copper, TiN and AuAl₂, and in an earlier test by 38 in VN."}, "notes": ["The spectrum is that of independent particles, without local fields or spin–orbit coupling. The free electrons' damping isn't calculated, but taken as 0.1 eV. The transitions between bands are smeared by 0.1 eV, and their lifetimes, which would smooth peaks and dips, are left out.", "A reflectance is a flat surface's at normal incidence, and the colour is that of its mirror reflection in daylight. They and ε are means over polarisations. The film is free-standing and has that mean ε, and the sunlight is AM1.5G. The sphere is far smaller than the wavelength, and a value for a range is a mean over photon energy.", "The lowest plasmon is taken as the first energy at which ε₁ rises through zero with an ε₂ under 2, or under 5 if that zero is sharp. The strongest peak of energy loss can lie far higher."], "values": {"unscreened_plasma_energy_of_free_electrons_eV": 4.93, "least_unscreened_plasma_energy_over_polarisations_eV": 4.3, "polarisation_of_plasmon_and_onset": "across c", "lowest_plasmon_eV": 1.51, "interband_onset_eV": null, "width_of_clear_window_above_plasmon_eV": 0.0, "reflectance_percent": {"450 nm": 45, "550 nm": 41, "633 nm": 34, "650 nm": 32}, "permittivity_at_633_nm": {"ε1": 11, "ε2": 7.0}, "interband_ε2": {"0.5 eV": 36, "0.75 eV": 13, "1 eV": 5.8, "1.25 eV": 2.8, "1.5 eV": 1.8, "2 eV": 7.5, "3 eV": 13, "5 eV": 7.5}, "colour_CIELAB": {"L*": 70, "a*": -5, "b*": -5, "C*": 7}, "sunlight_absorbed_by_an_opaque_piece_percent": 48, "daylight_through_a_10_nm_film_percent": 34, "width_of_hyperbolic_range_eV": 0.0, "absorption_of_a_small_sphere_in_water_um2_per_um3": {"400 to 700 nm": 11, "700 to 1350 nm": 14}, "mean_interband_ε2_from_800_to_2500_nm": 9.2}, "structure": {"cell": {"a": 5.459, "c": 3.532}, "sites": [["Sc", "2c", "1/3", "2/3", 0], ["Zr", "1a", 0, 0, 0], ["B", "6k", 0.3338, 0, 0.5]], "relaxed_in": "r²SCAN", "starting_structure": "a calculated one from the Alexandria database"}, "ground_state": {"method": "r²SCAN", "program": "dft", "energy_above_hull_meV_per_atom": 2, "magnetic_order": "none"}, "notes_on_the_results": {"notes": ["The free electrons' plasma energy is 4.93 eV (5.2 across c and 4.3 along c). The plasmon is given for light polarised across c, where the crystal conducts best. With the transitions between bands, the lowest plasmon lies at 1.51 eV, where that polarisation's ε₁ rises through zero and ε₂, with the free electrons' part, is 3.0. With such a loss a zero counts only if its width is under a fifth of its energy, and this one's width is 0.19 eV, which depends on the assumed damping. By axis, the lowest plasmons are: 1.51 eV across c and 1.52 eV along c.", "Up to 8 eV, the mean ε₂ of the transitions between bands has a local peak of 16 at 2.5 eV. For light polarised across c, the ε₂ of the transitions between bands is already over 1 at 0.3 eV, the lowest energy that is looked at, so no onset is given. It is over 1 at the plasmon, so no clear window, in which it would stay under 1, opens there.", "At 633 nm, depending on the polarisation, it reflects 36% across c and 30% along c, a contrast of 6 points.", "Between 0.5 and 5 eV, a small sphere of it in water absorbs with its most prominent peak at 1.41 eV, where its cross-section for each volume is 57 μm² per μm³ and ε is −3.3 + 1.8i. The sphere's plasmon needs ε₁ near −3.5 and a small ε₂.", "From 7.51 eV to 8 eV, the highest that is looked at, ε₁ is negative for one polarisation and positive for another, and that is the widest of several such stretches. But to count as hyperbolic it has to be larger in size than ε₂ in both, and no such range is 0.05 eV wide. Within that stretch it comes nearest at 7.92 eV, where ε is 2.3 + 6.5i across c and −1.2 + 7.3i along c."]}, "run_times": {"this_property": ["r²SCAN single point with independent-particle optics (9 atoms, 768 k-points, 47 empty bands, k·p interpolation between the k-points): 8.4 min on 4 vCPUs (AMD EPYC)."]}}